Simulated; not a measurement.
{"material": "amorphous P₀.₈Be₀.₂O₁.₃₄N₀.₅₇ on GaN", "family": "amorphous insulators on GaN and silicon carbide", "design": {"channel": "GaN", "host": "P", "guest": "Be", "share": 0.2, "nitrogen": 0.3}, "what": "one cell of amorphous P₀.₈Be₀.₂O₁.₃₄N₀.₅₇", "formula": "Be8N22O55P32", "method": "Quenched from the melt with the learned potential PET-MAD, which also gave the vibrations, and relaxed with its cell in r²SCAN (our DFT code). The gap with vibrations is from one snapshot, so its difference from the gap at rest is noisy. A gap is at Γ. It passes over one filled level for every 20 anions, and up to as many empty ones that are spread over fewer than ten atoms. The optical permittivity is from r²SCAN in VASP.", "check_against_measurements": {"summary": "Barriers for holes were compared with 18 photoemission values from three groups, mostly of simple oxides on GaN. A change of insulator within one group's values was 0.63 eV off, against 1.03 eV for predicting no change, but among the metal oxides alone it was hardly better than predicting no change. Barriers for electrons failed the same check (1.6 eV off, no better than no change), and oxynitrides, the interface's own dipole and the other properties are unchecked.", "properties": {"barrier for holes": {"bar": "missed, with an error in a change of 0.63 eV, where 0.5 was allowed and predicting no change gives 1.03", "least_change_taken_as_resolved": "0.65 eV"}}, "failed": {"barrier for electrons": "an error in a change of 1.63 eV, against a bar of 0.50 and 1.60 for predicting no change"}}, "known_limit": "Against 12 measured cases on GaN and SiC, ten of this method's conduction edges were within about 0.8 eV, as often high as low. MgO's was about 3 eV too low, and that of an oxide of Al and Ti 1.5 eV too high. So a change in the barrier for electrons between insulators was no better than predicting none.", "caveats": ["By our own rule, a cell is partly crystallised if its cations' strongest Bragg peak is over half a perfect crystal's. Glassy ones have 0.15 to 0.4 of it, and some lie between.", "The hybrid's gaps of these glasses can miss those of real films by about 2 eV either way. Silica's is 9.9 eV against a measured 8.9 (Afanas'ev and Stesmans, 2000), and MgO's barriers on GaN are 2.3 eV for holes and 0.1 for electrons, against a measured 1.2 and 2.8 (Supardan and colleagues, 2019)."], "quench_ps": 14.7, "partly_crystallised": false, "density_g_cm3": 1.995, "optical_permittivity_zz": 2.253, "gap_ev": {"r2scan": 4.951, "hse06": 6.033, "dielectric_dependent_pbe0": 8.764, "dielectric_dependent_pbe0_with_vibrations": 8.166}, "cations": {"Be": {"anions_around": 3.5, "median_bond_angstrom": 1.579}, "P": {"anions_around": 3.938, "median_bond_angstrom": 1.575}}, "largest_force_left_ev_angstrom": 0.046, "structure_from_learned_potential": {"lattice_angstrom": [[12.394, 0.0, 0.0], [0.0, 12.394, 0.0], [0.0, 0.0, 12.394]], "sites_fractional": [["O", 0.669, 0.6546, 0.6639], ["N", 0.895, 0.8528, 0.948], ["O", 0.5432, 0.4881, 0.6123], ["O", 0.2103, 0.7325, 0.3978], ["P", 0.2601, 0.6545, 0.4704], ["O", 0.2353, 0.442, 0.6332], ["N", 0.3808, 0.1224, 0.5185], ["P", 0.5806, 0.7805, 0.0871], ["P", 0.7514, 0.3696, 0.7875], ["P", 0.5421, 0.5676, 0.193], ["O", 0.2397, 0.5106, 0.1002], ["Be", 0.4328, 0.9679, 0.7869], ["P", 0.3731, 0.0944, 0.3997], ["N", 0.1378, 0.6313, 0.9527], ["P", 0.5937, 0.9458, 0.6148], ["O", 0.8876, 0.6211, 0.6556], ["P", 0.1733, 0.4697, 0.7452], ["P", 0.1347, 0.984, 0.5777], ["P", 0.0024, 0.6377, 0.9719], ["P", 0.9904, 0.633, 0.7188], ["O", 0.1513, 0.3602, 0.7941], ["O", 0.6877, 0.8706, 0.6013], ["O", 0.9235, 0.5326, 0.9604], ["O", 0.503, 0.7824, 0.3674], ["P", 0.2303, 0.6507, 0.8542], ["P", 0.168, 0.763, 0.6625], ["O", 0.2987, 0.3542, 0.4591], ["N", 0.4666, 0.7774, 0.0423], ["O", 0.6057, 0.6825, 0.1599], ["O", 0.2817, 0.8669, 0.0177], ["O", 0.0461, 0.5865, 0.1054], ["Be", 0.1665, 0.24, 0.8187], ["O", 0.1259, 0.1946, 0.4291], ["O", 0.3305, 0.6875, 0.9293], ["O", 0.0451, 0.7298, 0.6495], ["N", 0.2585, 0.0848, 0.3215], ["P", 0.471, 0.2963, 0.0058], ["P", 0.1894, 0.8276, 0.1045], ["N", 0.0645, 0.5325, 0.7238], ["O", 0.8375, 0.3284, 0.7127], ["O", 0.7613, 0.3148, 0.901], ["N", 0.594, 0.9707, 0.3589], ["O", 0.3931, 0.0127, 0.1658], ["N", 0.7697, 0.6738, 0.9297], ["O", 0.5818, 0.2662, 0.5568], ["P", 0.1274, 0.0885, 0.3607], ["O", 0.6581, 0.1615, 0.399], ["O", 0.5011, 0.9019, 0.5322], ["O", 0.6607, 0.8652, 0.0834], ["O", 0.7361, 0.5008, 0.5758], ["N", 0.3798, 0.9513, 0.3712], ["O", 0.0551, 0.0704, 0.2715], ["P", 0.8482, 0.7617, 0.8716], ["P", 0.9589, 0.8106, 0.0526], ["O", 0.7619, 0.3001, 0.1041], ["O", 0.6152, 0.0642, 0.5727], ["P", 0.3759, 0.8044, 0.9578], ["N", 0.6005, 0.6291, 0.4674], ["O", 0.4602, 0.1937, 0.0715], ["N", 0.5812, 0.3542, 0.9997], ["O", 0.7361, 0.4836, 0.0088], ["Be", 0.48, 0.1205, 0.1663], ["P", 0.7975, 0.5505, 0.923], ["O", 0.7967, 0.803, 0.7679], ["Be", 0.8546, 0.2248, 0.6452], ["O", 0.2541, 0.1932, 0.8948], ["O", 0.1147, 0.9945, 0.4523], ["N", 0.3858, 0.6386, 0.4771], ["N", 0.2012, 0.7524, 0.7838], ["N", 0.3482, 0.196, 0.713], ["N", 0.4616, 0.1462, 0.3226], ["O", 0.3784, 0.3701, 0.0378], ["O", 0.233, 0.6765, 0.597], ["O", 0.4757, 0.6059, 0.2967], ["P", 0.7053, 0.3527, 0.0166], ["P", 0.0027, 0.1339, 0.688], ["P", 0.491, 0.6547, 0.4137], ["P", 0.6578, 0.1775, 0.5257], ["N", 0.7761, 0.4979, 0.8049], ["O", 0.4439, 0.2636, 0.8824], ["Be", 0.5835, 0.37, 0.6348], ["P", 0.3631, 0.1741, 0.8404], ["O", 0.0861, 0.1547, 0.7737], ["Be", 0.7182, 0.7715, 0.6773], ["O", 0.4079, 0.8601, 0.8574], ["P", 0.6312, 0.5669, 0.5747], ["O", 0.2025, 0.5377, 0.4587], ["O", 0.9439, 0.2908, 0.401], ["O", 0.4541, 0.5558, 0.11], ["Be", 0.3592, 0.4805, 0.0813], ["P", 0.2172, 0.4211, 0.5099], ["O", 0.8882, 0.1259, 0.7259], ["P", 0.316, 0.9791, 0.2523], ["O", 0.2282, 0.9019, 0.2118], ["N", 0.9927, 0.2199, 0.5922], ["O", 0.639, 0.3489, 0.7439], ["O", 0.9058, 0.7846, 0.1547], ["O", 0.5516, 0.9498, 0.7268], ["O", 0.7716, 0.1902, 0.5574], ["O", 0.623, 0.4864, 0.2143], ["P", 0.1681, 0.6071, 0.0865], ["O", 0.4149, 0.0663, 0.8664], ["O", 0.6077, 0.1068, 0.2018], ["O", 0.0276, 0.0143, 0.6366], ["P", 0.0279, 0.2703, 0.4795], ["N", 0.0794, 0.8631, 0.0596], ["P", 0.5829, 0.0933, 0.3195], ["Be", 0.784, 0.5582, 0.6807], ["N", 0.2625, 0.5384, 0.8076], ["N", 0.9635, 0.686, 0.8384], ["O", 0.3613, 0.9882, 0.68], ["P", 0.3333, 0.098, 0.6353], ["O", 0.2048, 0.0839, 0.6063], ["N", 0.2188, 0.7105, 0.1403], ["N", 0.1806, 0.8744, 0.6061], ["O", 0.0972, 0.3769, 0.5041], ["P", 0.5014, 0.9008, 0.4034]]}, "structure_after_r2scan": {"lattice_angstrom": [[12.729, -0.152, -0.19], [-0.152, 12.198, 0.198], [-0.19, 0.198, 12.079]], "sites_fractional": [["O", 0.6746, 0.6468, 0.6846], ["N", 0.8951, 0.8422, 0.9726], ["O", 0.5462, 0.4807, 0.6212], ["O", 0.2315, 0.7429, 0.3832], ["P", 0.2627, 0.6602, 0.4668], ["O", 0.2091, 0.4415, 0.6183], ["N", 0.3925, 0.1315, 0.5185], ["P", 0.5671, 0.7665, 0.0955], ["P", 0.7465, 0.3478, 0.7965], ["P", 0.5197, 0.5586, 0.2206], ["O", 0.223, 0.5072, 0.118], ["Be", 0.4341, 0.9751, 0.7901], ["P", 0.3814, 0.1051, 0.397], ["N", 0.1506, 0.6095, 0.9421], ["P", 0.5929, 0.9483, 0.6238], ["O", 0.8864, 0.6178, 0.6716], ["P", 0.174, 0.4675, 0.739], ["P", 0.1393, 0.988, 0.556], ["P", 0.022, 0.5954, 0.9467], ["P", 0.993, 0.6348, 0.7234], ["O", 0.1528, 0.3582, 0.796], ["O", 0.6813, 0.869, 0.6238], ["O", 0.9428, 0.4962, 0.944], ["O", 0.4875, 0.7826, 0.3725], ["P", 0.2421, 0.6451, 0.843], ["P", 0.1635, 0.7643, 0.6536], ["O", 0.2878, 0.3506, 0.4552], ["N", 0.4505, 0.7808, 0.0652], ["O", 0.5857, 0.6747, 0.1843], ["O", 0.2779, 0.8694, 0.0079], ["O", 0.0375, 0.6077, 0.08], ["Be", 0.1745, 0.2346, 0.8149], ["O", 0.1208, 0.1996, 0.4092], ["O", 0.3313, 0.684, 0.9314], ["O", 0.0389, 0.7379, 0.655], ["N", 0.2672, 0.0971, 0.3133], ["P", 0.4665, 0.3162, 0.9992], ["P", 0.1942, 0.8376, 0.1013], ["N", 0.0673, 0.5369, 0.7381], ["O", 0.8363, 0.3099, 0.7311], ["O", 0.746, 0.2912, 0.9151], ["N", 0.589, 0.9688, 0.3599], ["O", 0.3915, 0.0197, 0.1573], ["N", 0.7987, 0.6487, 0.954], ["O", 0.5923, 0.2674, 0.5425], ["P", 0.1358, 0.0982, 0.3373], ["O", 0.6661, 0.1594, 0.3891], ["O", 0.5015, 0.9008, 0.5398], ["O", 0.6582, 0.8291, 0.0592], ["O", 0.7323, 0.5036, 0.5801], ["N", 0.3801, 0.9579, 0.3724], ["O", 0.0762, 0.0813, 0.2356], ["P", 0.8581, 0.7491, 0.8936], ["P", 0.9647, 0.8669, 0.0765], ["O", 0.7263, 0.2702, 0.1226], ["O", 0.6234, 0.063, 0.5696], ["P", 0.3744, 0.8051, 0.9623], ["N", 0.5925, 0.6446, 0.4877], ["O", 0.4534, 0.2155, 0.0742], ["N", 0.5779, 0.3751, 0.9974], ["O", 0.7643, 0.4552, 0.0294], ["Be", 0.4783, 0.1279, 0.1598], ["P", 0.808, 0.5245, 0.9323], ["O", 0.8033, 0.7916, 0.7886], ["Be", 0.8586, 0.2196, 0.6486], ["O", 0.2603, 0.1934, 0.8992], ["O", 0.1189, 0.9964, 0.4266], ["N", 0.3816, 0.6476, 0.5073], ["N", 0.2085, 0.7511, 0.7757], ["N", 0.3401, 0.2012, 0.7103], ["N", 0.4697, 0.1527, 0.3178], ["O", 0.3747, 0.3909, 0.0186], ["O", 0.2023, 0.6696, 0.5822], ["O", 0.4593, 0.595, 0.3263], ["P", 0.6927, 0.3371, 0.0279], ["P", 0.0151, 0.1346, 0.6718], ["P", 0.481, 0.6599, 0.436], ["P", 0.6663, 0.1782, 0.5181], ["N", 0.7702, 0.4801, 0.8149], ["O", 0.4426, 0.2765, 0.8754], ["Be", 0.5868, 0.3603, 0.6311], ["P", 0.3636, 0.1796, 0.8408], ["O", 0.1022, 0.1477, 0.7578], ["Be", 0.7171, 0.768, 0.6975], ["O", 0.4133, 0.8606, 0.8613], ["P", 0.6298, 0.5669, 0.5877], ["O", 0.2113, 0.5421, 0.4348], ["O", 0.9367, 0.2828, 0.3774], ["O", 0.4306, 0.5536, 0.1362], ["Be", 0.3429, 0.478, 0.093], ["P", 0.2075, 0.4231, 0.4903], ["O", 0.9072, 0.1163, 0.7168], ["P", 0.3202, 0.9887, 0.2494], ["O", 0.2334, 0.9068, 0.2082], ["N", 0.0008, 0.2315, 0.5807], ["O", 0.6407, 0.3266, 0.7417], ["O", 0.9239, 0.8866, 0.1847], ["O", 0.5493, 0.9626, 0.7345], ["O", 0.7772, 0.1925, 0.5548], ["O", 0.5952, 0.4735, 0.2421], ["P", 0.1686, 0.6105, 0.0823], ["O", 0.4191, 0.0735, 0.8701], ["O", 0.6004, 0.1005, 0.1909], ["O", 0.0353, 0.0193, 0.6101], ["P", 0.0237, 0.2727, 0.4565], ["N", 0.086, 0.8728, 0.0531], ["P", 0.5836, 0.093, 0.313], ["Be", 0.7808, 0.5541, 0.6913], ["N", 0.2717, 0.5365, 0.7895], ["N", 0.975, 0.6855, 0.8541], ["O", 0.358, 0.9913, 0.6823], ["P", 0.3338, 0.1025, 0.6311], ["O", 0.2129, 0.0871, 0.5822], ["N", 0.213, 0.7148, 0.1378], ["N", 0.1793, 0.8757, 0.5918], ["O", 0.0895, 0.3878, 0.4635], ["P", 0.4958, 0.9027, 0.408]]}, "run_times": ["r²SCAN and HSE06 on the channel's crystal in our DFT code (4 atoms): 11 s on 16 vCPUs (Intel Xeon).", "melt, quench and vibrations of the glass with PET-MAD, 6 runs (117 atoms): 3,061 to 3,992 s each on 4 vCPUs (AMD EPYC).", "r²SCAN relaxation of the glass in our DFT code, 6 runs (117 atoms): 404 to 1,073 s each on 16 vCPUs (Intel Xeon).", "levels of the glass in our DFT code, once with HSE06 and twice with dielectric-dependent PBE0, 6 runs (117 atoms): 162 to 527 s each on 16 vCPUs (AMD EPYC, Intel Xeon).", "melt and quench of the insulator on the channel with PET-MAD, 10 runs (307 atoms): 1,190 to 2,684 s each on 16 vCPUs (AMD EPYC, Intel Xeon).", "r²SCAN relaxation of the stack in our DFT code, 10 runs (397 atoms): 537 to 1,318 s each on 16 vCPUs (AMD EPYC, Intel Xeon)."]}